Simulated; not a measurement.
{"series": "Sn in place of Al at the grain boundaries of NiAl (CsCl type)", "what_changes": "the boundary", "about": "These values are gathered from the members' own records, and the series may have further members that aren't given here. A pair of members is compared in the methods that have both. The methods disagree on it if two put it in opposite orders, each by more than any stated margin, and it's otherwise too close to tell if one is within that margin. Signs are counted likewise. A percentage is null where the mean size is within the margin. Agreement between methods doesn't show that they're right.", "quantities": [{"quantity": "segregation energy, in eV: the guest's lowest form at the boundary less its lowest in the bulk, so negative where it's bound", "methods_and_checks": ["r²SCAN relaxations, from a learned potential's search, with the other methods as single points on those structures, scaled to their own lattices. They're at 0 K, with one guest in a small periodic cell. A guest is kept to its named sort of site, in the bulk too, though it may prefer another. In our tests on 6 cases in conducting compounds, twice the area moved the lowest segregation energy by 0.03 eV on average (3% of the mean size, and at most 0.05 eV), and the change in the work of separation by 0.02 eV on average (2% of the mean size, and at most 0.03 eV). Harder searches on other potentials found a form over 0.05 eV lower, in the bulk or at the boundary, in 1 of 20 random cases, and on the faces in 1 of 20. The wider cells were of NiAl, RuAl and TiN, the searches were in those, ZrN and TaN, and neither had a silicide or an antisite. Too few measurements could be compared to pass or fail our segregation energies in conducting compounds. Against the only one, a loosely measured free energy in NiAl, r²SCAN bound the guest too strongly, by 438% of the measured size."], "members": [{"member": "Σ3 (112)[1-10] symmetric tilt boundary", "r²SCAN": -0.32, "PBEsol": -0.31, "RPBE": -0.31}, {"member": "Σ3 (111)[1-10] symmetric tilt boundary", "r²SCAN": -0.9, "PBEsol": -0.82, "RPBE": -0.82}, {"member": "Σ5 (310)[001] symmetric tilt boundary", "r²SCAN": -0.89, "PBEsol": -0.81, "RPBE": -0.8}], "agreement": {"margin": 0.05, "all methods": {"on_each_member's_sign": {"agree": 3, "disagree": 0}, "on_each_pair's_order": {"agree": 2, "disagree": 0, "too_close_to_tell": 1}}, "PBEsol against r²SCAN": {"on_each_member's_sign": {"agree": 3, "disagree": 0}, "on_each_pair's_order": {"agree": 2, "disagree": 0, "too_close_to_tell": 1}, "mean_difference": 0.0567, "mean_absolute_difference_as_percent_of_the_mean_size": 8.1, "mean_absolute_difference_in_changes_between_members_as_percent_of_their_mean_size": 12.1}, "RPBE against r²SCAN": {"on_each_member's_sign": {"agree": 3, "disagree": 0}, "on_each_pair's_order": {"agree": 2, "disagree": 0, "too_close_to_tell": 1}, "mean_difference": 0.06, "mean_absolute_difference_as_percent_of_the_mean_size": 8.5, "mean_absolute_difference_in_changes_between_members_as_percent_of_their_mean_size": 13.8}}}, {"quantity": "change in the ideal work of separation, in eV for each guest, when the boundary is parted into two free faces, with the guest in its lowest form on or just under either face", "methods_and_checks": ["r²SCAN relaxations, from a learned potential's search, with the other methods as single points on those structures, scaled to their own lattices. They're at 0 K, with one guest in a small periodic cell. A guest is kept to its named sort of site, in the bulk too, though it may prefer another. In our tests on 6 cases in conducting compounds, twice the area moved the lowest segregation energy by 0.03 eV on average (3% of the mean size, and at most 0.05 eV), and the change in the work of separation by 0.02 eV on average (2% of the mean size, and at most 0.03 eV). Harder searches on other potentials found a form over 0.05 eV lower, in the bulk or at the boundary, in 1 of 20 random cases, and on the faces in 1 of 20. The wider cells were of NiAl, RuAl and TiN, the searches were in those, ZrN and TaN, and neither had a silicide or an antisite. Too few measurements could be compared to pass or fail our changes to cohesion in conducting compounds. r²SCAN had the right sign for 0 of 2 guests that mechanical tests find to strengthen NiAl's boundaries, or for 2 of 2 with the guest left where the cut finds it. No other compound was checked."], "members": [{"member": "Σ3 (112)[1-10] symmetric tilt boundary", "r²SCAN": -1.71, "PBEsol": -1.57, "RPBE": -1.65}, {"member": "Σ3 (111)[1-10] symmetric tilt boundary", "note": "So its faces are metastable, and the value of a guest that disturbs them is unsure by up to about 0.7 eV.", "r²SCAN": -1.28, "PBEsol": -1.2, "RPBE": -1.33}, {"member": "Σ5 (310)[001] symmetric tilt boundary", "note": "In r²SCAN, on the faces, the cell without the guest is magnetic, which may be an artefact.", "r²SCAN": -0.93, "PBEsol": -0.86, "RPBE": -0.99}], "agreement": {"margin": 0.05, "all methods": {"on_each_member's_sign": {"agree": 3, "disagree": 0}, "on_each_pair's_order": {"agree": 3, "disagree": 0}}, "PBEsol against r²SCAN": {"on_each_member's_sign": {"agree": 3, "disagree": 0}, "on_each_pair's_order": {"agree": 3, "disagree": 0}, "mean_difference": 0.0967, "mean_absolute_difference_as_percent_of_the_mean_size": 7.4, "mean_absolute_difference_in_changes_between_members_as_percent_of_their_mean_size": 9.0}, "RPBE against r²SCAN": {"on_each_member's_sign": {"agree": 3, "disagree": 0}, "on_each_pair's_order": {"agree": 3, "disagree": 0}, "mean_difference": -0.0167, "mean_absolute_difference_as_percent_of_the_mean_size": 4.3, "mean_absolute_difference_in_changes_between_members_as_percent_of_their_mean_size": 15.4}}}]}